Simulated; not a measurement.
{"formula": "La5Ta2O12", "space_group": "C2/m", "property": "electric field gradients and quadrupole couplings", "method": {"name": "r²SCAN", "program": "dft", "known_error": "In our tests on 74 crystals, none a known magnet or with a U, 83 quadrupole couplings lay typically 10% from the measured ones, but small ones can be far off, and in four salts with nearly degenerate d orbitals Fe's Mössbauer splittings were mostly 1.6 to 3 times too large."}, "notes": ["The gradients are for atoms at rest. Vzz is the tensor's principal value of largest size. A coupling is the size of eQVzz/h, for the isotope's tabulated quadrupole moment Q (Stone, IAEA, INDC(NDS)-0833, 2021). A site's number counts its element's sites in the structure's order.", "Spin–orbit coupling is left out, which can move the gradients at and beside Ta. In our tests it moved some heavy elements' by next to nothing, and Bi's in Bi₂Se₃ by over half.", "The gradients are those of the magnetic state, whose order, uneven filling of the orbitals or slight distortion can give a site a gradient or an asymmetry that the structure's symmetry forbids. Where it makes a site's atoms differ, the largest is given. An NQR line leaves out the hyperfine field of that order, which would split it.", "The remaining notes are on the crystal's structure and ground state.", "r²SCAN can choose the wrong magnetic order, or give one to a crystal that really has none."], "caution": "The crystal's structure or ground state is in some doubt; see the notes after the results.", "values": {"sites": {"La1": {"Vzz_1e21_V_per_m2": -16.0, "asymmetry": 0.31, "Vzz_axis": "at 38° to its shortest bond (to O)", "isotope": "139La", "quadrupole_coupling_size_MHz": 79.6, "highest_NQR_line_MHz": 16.9}, "La2": {"Vzz_1e21_V_per_m2": -2.41, "asymmetry": 0.34, "Vzz_axis": "at 44° to its shortest bond (to O)", "isotope": "139La", "quadrupole_coupling_size_MHz": 12.0, "highest_NQR_line_MHz": 2.54}, "La3": {"Vzz_1e21_V_per_m2": 2.54, "asymmetry": 0.22, "Vzz_axis": "towards a neighbouring O", "isotope": "139La", "quadrupole_coupling_size_MHz": 12.6, "highest_NQR_line_MHz": 2.69}, "Ta": {"Vzz_1e21_V_per_m2": -22.3, "asymmetry": 0.41, "isotope": "181Ta", "quadrupole_coupling_size_MHz": 1712, "highest_NQR_line_MHz": 361}, "O1": {"Vzz_1e21_V_per_m2": -2.27, "asymmetry": 0.7, "isotope": "17O", "quadrupole_coupling_size_MHz": 1.4, "highest_NQR_line_MHz": 0.39}, "O2": {"Vzz_1e21_V_per_m2": 2.26, "asymmetry": 0.36, "isotope": "17O", "quadrupole_coupling_size_MHz": 1.4, "highest_NQR_line_MHz": 0.41}, "O3": {"Vzz_1e21_V_per_m2": -0.65, "asymmetry": 0.19, "isotope": "17O", "quadrupole_coupling_size_MHz": 0.401, "highest_NQR_line_MHz": 0.119}, "O4": {"Vzz_1e21_V_per_m2": 1.34, "asymmetry": 0.69, "isotope": "17O", "quadrupole_coupling_size_MHz": 0.831, "highest_NQR_line_MHz": 0.231}}}, "structure": {"cell": {"a": 12.988, "b": 6.112, "c": 7.846, "beta": 107.43}, "sites": [["La", "2a", 0, 0, 0], ["La", "4i", 0.3072, 0, 0.1406], ["La", "4i", 0.3077, 0, 0.6685], ["Ta", "4h", 0, 0.2348, 0.5], ["O", "4i", 0.0014, 0, 0.6844], ["O", "4i", 0.499, 0, 0.6717], ["O", "8j", 0.156, 0.2494, 0.0788], ["O", "8j", 0.1576, 0.2606, 0.5777]], "relaxed_in": "r²SCAN", "starting_structure": "a calculated one from the Alexandria database"}, "ground_state": {"method": "r²SCAN", "program": "dft", "energy_above_hull_meV_per_atom": 38, "magnetic_order": "antiferromagnetic"}, "notes_on_the_results": {"notes": ["The remaining notes are on the crystal's structure and ground state.", "Where a spin is spread over several atoms, as here, the gap in r²SCAN was typically about half of HSE06's in our tests."]}, "run_times": {"this_property": ["r²SCAN single point with electric field gradients (38 atoms, 72 k-points, spin-polarised): 99 s on 16 vCPUs (AMD EPYC)."]}}